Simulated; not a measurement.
{"formula": "Nb(O2)F5", "space_group": "Imm2", "property": "band gap", "method": {"name": "HSE06, without phonons or spin–orbit coupling", "program": "dft", "known_error": "We have no test on such magnets, and in our tests on 44 magnetic insulators of 3d metals HSE06 missed the measured gap by 0.7 eV on average."}, "notes": ["Whether the gap is direct is judged in the zone of the magnetic cell, which is twice as large as the crystal's primitive cell and folds its bands.", "The remaining notes are on the crystal's structure and ground state.", "r²SCAN+rVV10 can choose the wrong magnetic order, or give one to a crystal that really has none."], "values": {"band_gap_eV": 4.3, "gap_type": "direct", "least_direct_gap_eV": 4.3, "sizes_of_the_largest_moments_within_atomic_spheres_μB": {"O": 0.57}}, "structure": {"cell": {"a": 7.069, "b": 8.04, "c": 4.24}, "sites": [["Nb", "2a", 0, 0, 0], ["O", "2b", 0, 0.5, 0.073], ["O", "2b", 0, 0.5, 0.7883], ["F", "2a", 0, 0, 0.4474], ["F", "8e", 0.1815, 0.1598, 0.9106]], "relaxed_in": "r²SCAN+rVV10", "starting_structure": "a calculated one from the Alexandria database"}, "ground_state": {"method": "r²SCAN+rVV10", "program": "dft", "energy_above_hull_meV_per_atom": 67, "band_gap_eV": 2.85, "magnetic_order": "antiferromagnetic"}, "run_times": {"this_property": ["HSE06 single point with band energies (16 atoms, 45 k-points, bands at 6 k-points, spin-polarised): 92 s on 16 vCPUs (AMD EPYC)."]}}